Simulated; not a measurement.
{"formula": "Sr3ScHf2As6", "space_group": "C2/m", "property": "orbital make-up of the electronic states", "method": {"name": "r²SCAN+rVV10, with Löwdin's projections of the states", "program": "our DFT code", "known_error": "In our tests on 61 crystals, our DFT code and VASP agreed within 0.05 eV on a centre and 1 point on a share nine times in ten, but another choice of orbitals often changes a share by 10 to 60% of itself, and typically moves a centre by 0.1 eV, or by 0.3 for an early metal's d and 0.7 for a metal's p."}, "notes": ["Our DFT code projects the states on free atoms' orbitals, made orthogonal by Löwdin's method, and our own script averages over energy, so counts and shares are approximate.", "A shell's centre is the mean energy of the middle 80% of its filled states, over all its element's atoms, and its marks are the means around their 10% and 90% points. Its count includes its share of the bonds, so a formally empty shell has one too.", "Energies are from the Fermi level, and states are counted down to −17 eV. A shell may have gaps between its marks, so its centre is a mean and needn't be a level. Weight in a distant band can pull a mark far out, and the centre too.", "Densities of states are of both spins, and are converged to about 5%, except beside narrow peaks and in dips. Those at the Fermi level are averaged over about 0.1 eV, so beside a steep edge they take in its tail.", "The rest of the states lies in shells that aren't named, such as most elements' outer s, or in no orbital, as between the atoms. Most metals' empty p shells aren't projected on, so their neighbours' counts and shares take in part of that weight.", "The empty d shell of Sr is projected on for the shares, and not for the counts.", "The d shells of Sr and Sc are wide enough to take in part of the neighbours' states, so their weight in the filled states and at the Fermi level can be too high.", "These states are calculated without spin–orbit coupling, which would split Hf 5d."], "structure": {"cell": {"a": 6.972, "b": 12.072, "c": 7.387, "beta": 108.33}, "sites": [["Sr", "2a", 0, 0, 0], ["Sr", "4g", 0, 0.3346, 0], ["Sc", "2d", 0, 0.5, 0.5], ["Hf", "4h", 0, 0.167, 0.5], ["As", "4i", 0.2324, 0, 0.7096], ["As", "8j", 0.2389, 0.3313, 0.7102]], "relaxed_in": "r²SCAN+rVV10", "starting_structure": "a calculated one from the Alexandria database"}, "values": {"filled_shells": {"Sc 3d": {"electrons_per_atom": 1.7, "centre_eV": null, "lower_mark_eV": null, "upper_mark_eV": -0.6}, "Hf 5d": {"electrons_per_atom": 2.7, "centre_eV": null, "lower_mark_eV": null, "upper_mark_eV": -1.1}, "As 4s": {"electrons_per_atom": 1.7, "centre_eV": -9.96, "lower_mark_eV": -10.7, "upper_mark_eV": -8.6}, "As 4p": {"electrons_per_atom": 4.2, "centre_eV": -1.87, "lower_mark_eV": -3.4, "upper_mark_eV": -0.6}}, "states_at_the_fermi_level_per_eV_per_atom": 0.22, "mean_states_per_eV_per_atom_in_ranges_from_the_fermi_level": {"−1.5 to 0 eV": 0.73, "−0.3 to 0 eV": 0.32, "0 to 0.3 eV": 0.18, "0 to 1.5 eV": 0.14}, "shares_at_the_fermi_level_percent": {"As 4p": 72, "Sr 4d": 12, "Hf 5d": 8, "Sc 3d": 4, "As 4s": 1, "the rest": 3}, "states_at_the_fermi_level_per_eV_per_atom_of_its_element": {"Sr 4d": 0.11, "Sc 3d": 0.11, "Hf 5d": 0.11, "As 4s": 0.003, "As 4p": 0.32}}, "ground_state": {"method": "r²SCAN+rVV10", "program": "our DFT code", "energy_above_hull_meV_per_atom": 27, "magnetic_order": "none"}, "notes_on_the_results": {"notes": ["Part of Sc 3d lies far down, among the s bands, which pull its lower mark down to −6.8 eV, and can pull its centre too, which comes out at −1.76 eV, so neither is given as a value.", "Part of Hf 5d lies far down, among the s bands, which pull its lower mark down to −8.5 eV, and can pull its centre too, which comes out at −2.62 eV, so neither is given as a value.", "Within 1.5 eV of the Fermi level the density of states, per eV and atom and averaged over about 0.1 eV, is highest (1.21) at −1.45 eV. It stays above half of that from −2.23 to −0.43 eV, which reaches beyond those 1.5 eV. Within 1.5 eV of the Fermi level it is lowest (0.063) at +0.55 eV."]}, "run_times": {"this_property": ["Our DFT code, r²SCAN+rVV10 single point with density of states, 2 runs (12 atoms, 180 k-points, 1,440-point k-mesh for the density of states): 86 to 92 s each on 16 vCPUs (AMD EPYC).", "Of these, the runs added for the analysis of the shells (methods run: r²SCAN+rVV10) used 25 vCPU-minutes.", "Of these, the runs added for the analysis of the Fermi level (methods run: r²SCAN+rVV10) used 23 vCPU-minutes.", "A calculation may also rest on runs that weren't added for it."]}}